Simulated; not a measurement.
{"formula": "NaCuO2", "space_group": "C2/m", "property": "phonon spectrum", "method": {"name": "harmonic phonons by finite displacements in r²SCAN", "program": "The DFT code for the forces and phonopy 4.13 for the interpolation, with our own scripts for the force constants and sums", "known_error": "In our tests of r²SCAN on insulators without moments, the highest optical frequency at Γ, without any longitudinal shift, was typically 1.3% from the measured one (91 crystals) and the entropy at 298 K 1.2% (62), with nine in ten within about 6 and 4%, but one soft polar mode was 30% too low."}, "notes": ["The force constants are from frozen waves at 14 distinct wavevectors, on a superlattice that is at least 10 Å across.", "The LO–TO splitting is from Born charges and ε∞ found by perturbation theory with r²SCAN.", "The optical frequencies at Γ are without the shift of the longitudinal modes.", "The sums over the modes are given whether or not the crystal survives to each temperature, and leave out anharmonicity and thermal expansion.", "An instability between the calculated wavevectors could be missed, as could a weak one to a uniform strain.", "The Debye temperature is that of a Debye spectrum with the same mean frequency, and can lie far from the usual one, which rests on the sound waves.", "Wavevectors q are in the reciprocal axes of the conventional cell.", "The remaining notes are on the crystal's structure and ground state.", "In our tests on oxides and fluorides of Cu or Ag that is beyond divalent, the gap in r²SCAN was typically 45 to 65% narrower than HSE06's, which may itself be too wide."], "caution": "Some of these results are doubtful; see the notes after them.", "structure": {"cell": {"a": 6.387, "b": 2.729, "c": 6.167, "beta": 122.13}, "sites": [["Na", "2a", 0, 0, 0], ["Cu", "2d", 0, 0.5, 0.5], ["O", "4i", 0.1589, 0, 0.727]], "relaxed_in": "r²SCAN", "starting_structure": "a measured one from the Crystallography Open Database"}, "values": {"has_imaginary_modes": false, "highest_frequency_cm-1": 723, "optical_frequencies_at_gamma_cm-1": [161, 166, 197, 262, 330, 509, 604, 635, 675], "highest_longitudinal_frequency_at_gamma_cm-1": 723, "frequencies_at_zone_boundary_cm-1": {"q = (0, 0, 1/2)": [62, 80, 92, 141, 144, 244, 274, 323, 506, 609, 634, 709], "q = (1, 0, 0)": [64, 87, 108, 163, 227, 242, 270, 377, 509, 614, 618, 685], "q = (1, 0, 1/2)": [86, 100, 139, 146, 193, 253, 284, 379, 515, 607, 626, 673], "q = (1/2, 1/2, 0)": [127, 183, 213, 245, 270, 281, 292, 374, 488, 606, 617, 636], "q = (1/2, 1/2, 1/2)": [150, 178, 213, 217, 263, 288, 300, 377, 484, 607, 616, 640]}, "dispersion_cm-1": {"(ζ, 0, 0)": {"ζ = 0": [0, 0, 0, 161, 166, 198, 273, 388, 509, 604, 635, 697], "ζ = 1/4*": [38, 51, 82, 154, 165, 215, 269, 381, 510, 605, 633, 697], "ζ = 1/2": [74, 83, 132, 144, 181, 226, 269, 373, 511, 608, 626, 694], "ζ = 3/4*": [75, 92, 119, 155, 220, 226, 273, 375, 510, 612, 620, 688], "ζ = 1": [64, 87, 108, 163, 227, 242, 270, 377, 509, 614, 618, 685]}, "(0, ζ, 0)": {"ζ = 0": [0, 0, 0, 166, 168, 197, 262, 330, 509, 635, 675, 723], "ζ = 1/4*": [67, 139, 190, 206, 242, 244, 270, 292, 547, 608, 614, 702], "ζ = 1/2": [125, 185, 216, 245, 266, 277, 294, 377, 483, 603, 620, 641], "ζ = 3/4*": [96, 155, 214, 223, 246, 258, 276, 330, 555, 604, 611, 650], "ζ = 1": [64, 87, 108, 163, 227, 242, 270, 377, 509, 614, 618, 685]}, "(0, 0, ζ)": {"ζ = 0": [0, 0, 0, 161, 166, 198, 313, 331, 509, 604, 635, 705], "ζ = 1/8*": [17, 27, 48, 152, 159, 210, 309, 330, 509, 604, 635, 705], "ζ = 1/4*": [35, 52, 92, 129, 153, 227, 297, 327, 508, 606, 634, 707], "ζ = 3/8*": [52, 72, 104, 130, 145, 239, 282, 324, 507, 608, 634, 708], "ζ = 1/2": [62, 80, 92, 141, 144, 244, 274, 323, 506, 609, 634, 709]}}, "density_of_states": {"bin_width_cm-1": 40, "percent_of_modes": [0, 2, 7, 7, 9, 12, 14, 7, 4, 3, 0, 0, 4, 5, 1, 16, 6, 2, 0]}, "mean_frequency_cm-1": 346, "mean_frequency_by_element_cm-1": {"Na": 213, "Cu": 281, "O": 444}, "debye_temperature_of_the_mean_frequency_K": 663, "widest_gap_cm-1": 71, "branch_groups": [{"branches": 8, "range_cm-1": [0, 412], "kinetic_energy_percent": {"Na": 37, "O": 32, "Cu": 30}}, {"branches": 1, "range_cm-1": [483, 561], "kinetic_energy_percent": {"O": 97}}, {"branches": 3, "range_cm-1": [598, 723], "kinetic_energy_percent": {"O": 81, "Cu": 18}}], "zero_point_energy_meV_per_atom": 64.3, "vibrational_free_energy_meV_per_atom": {"50 K": 64, "100 K": 63, "200 K": 53, "298 K": 36, "600 K": -52, "1000 K": -225}, "vibrational_entropy_J_per_K_mol_atoms": {"50 K": 1.1, "100 K": 4.8, "200 K": 13.1, "298 K": 20.1, "600 K": 35.1, "1000 K": 47.3}, "isochoric_heat_capacity_J_per_K_mol_atoms": {"50 K": 2.7, "100 K": 8.3, "200 K": 15.6, "298 K": 19.3, "600 K": 23.2, "1000 K": 24.3}, "isochoric_specific_heat_at_298_K_J_per_g_K": 0.653, "mean_on_site_force_constant_N_per_m": {"Na": 66, "Cu": 436, "O": 221}, "rms_displacement_along_one_axis_at_298_K_Å": null, "rms_displacement_along_one_axis_at_0_K_Å": null, "rms_displacement_by_axis_at_298_K_Å": null}, "ground_state": {"method": "r²SCAN", "program": "dft", "energy_above_hull_meV_per_atom": 0, "magnetic_order": "none"}, "notes_on_the_results": {"notes": ["No mode is imaginary at the wavevectors that were calculated. Between them the interpolation dips to 9i cm⁻¹ in a few modes, which is probably its own error.", "The zone's boundary is listed only where a wave doubles the cell. The softest mode there has 60% of its kinetic energy on O and 40% on Na, and moves the atoms mostly along a.", "The displacements are unsettled and may be far off, and the sums at 50 to 200 K are less sure than the rest, since they rest on the longest waves, which the interpolation makes too soft.", "The dispersion's lines are in the reciprocal axes of the conventional cell, and run from Γ up to the wave that doubles the primitive cell. A point with * is interpolated, which is least sure for the lowest branches, and can make a real mode imaginary. At ζ = 0 the longitudinal modes have their shift for that direction. Here the interpolation may well make the lowest modes too soft."]}, "run_times": {"this_property": ["r²SCAN single point, 13 runs (4 atoms, 1,344 k-points): 20 to 29 s each on 4 vCPUs (AMD EPYC), summing to 5.2 min.", "r²SCAN single point, 68 runs: from 12 s (8 atoms, 672 k-points) to 38 s (16 atoms, 336 k-points) on 16 vCPUs, summing to 22 min.", "r²SCAN DFPT permittivity and Born charges with their ground state (4 atoms, 480 k-points, further k-points of its own for the field's response): 9 s on 16 vCPUs (AMD EPYC).", "phonopy, phonon spectrum and thermal properties from given force constants (4 atoms): 2 s on 4 vCPUs (Intel Xeon).", "phonopy, phonon density of states from given force constants (4 atoms): 2 s on 4 vCPUs (Intel Xeon).", "phonopy, phonon dispersion from given force constants (4 atoms): 1 s on 4 vCPUs (Intel Xeon).", "Together these used 6.4 vCPU-hours."]}}